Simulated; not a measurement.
{"subject": "A step of wet etching: the Ge–O bond of Ge(OGeH₃)(OH)₂–OGeH₃, attacked in water by H₃PO₄, with 3 further water molecules", "context": "The cluster is a free molecule that stands for one site of GeO₂, with no lattice to hold it. The etchant is met in hot phosphoric acid. Clusters and etchants are crossed systematically, so this needn't be a workable etch, and one step's rate isn't a film's etch rate.", "cluster_smiles": "[OH][Ge:1]([OH])([O][GeH3])[O:2][GeH3]", "etchant_smiles": "[OH:3]P(O)(O)=O", "numbered_atoms": "1 is the centre, 2 leaves it, and 3 or an atom like it attacks. Protons on N, O, S and halogens are free to move, so the names are of the starting forms.", "total_charge": 0, "method": {"search": "A learned potential (OrbMol-v2), with a correction for the solvent that we fitted to DFT, searched at random for the complexes, intermediates and saddles, with protons passing directly or by way of the other molecules. It kept only paths on which the named etchant breaks the named bond, though a water may bind the centre too, and which leave the cluster's other bonds whole. So an attack by another of the molecules, on another bond or on a capping group may be faster. Most of that search ran on a quicker network that we taught to copy the potential, which then refined the lowest. All structures are closed shells, so no path by way of radicals, or of the solid's own electrons and holes, was searched.", "structures_and_vibrations": "B3LYP-D4 in PySCF, in a C-PCM continuum of water with SMD's radii (but at least 2 Å for metals), then converged the lowest candidates, followed each saddle downhill to both its ends by relaxations in short steps, and gave the vibrations, by differences of its forces. Its basis is def2-SVP on H to F, and def2-TZVP on heavier atoms without the main groups' f functions, with diffuse functions on N, chalcogens and halogens. Every structure, vibration and energy here is from DFT or beyond. ", "energies": "Final energies are single points by PySCF, in the def2-TZVPD basis with density fitting, in SMD's continuum of water at 25 °C, with SMD18's radii for Br and I and at least 2 Å for each metal. Elements past Kr have def2's scalar-relativistic core potentials, and there is no other relativity, no spin–orbit coupling and no counterpoise correction. The second continuum is C-PCM, with 1.2 times the van der Waals radii (1.32 Å for H, and at least 2.4 Å for metals) and no surface tensions. The values in a vacuum are on the same structures. There most ions with two or more negative charges don't bind their last electrons, which only the basis holds in. CCSD(T) is a composite estimate of its basis limit in a vacuum, with ωB97M-V's solvation energy added: Hartree–Fock in quadruple zeta, MP2's correlation extrapolated from triple and quadruple zeta (both by PySCF), and Psi4's DLPNO-CCSD(T) less its local MP2 in triple zeta, with its normal cut-offs, but for a tight one on pairs and looser ones on triples. The bases are jun-cc-pV(n+d)Z for H, B to F and Al to Cl, cc-pwCVnZ for the d block, and aug-cc-pwCVnZ less its highest diffuse shell for the heavier p block, with core potentials from Cu on. The d block's outer cores and the heavier p block's d shells are correlated, and other cores are frozen. On 14 small reactions of ours, the local approximation was 0.014 eV (0.6% of their mean size) from canonical CCSD(T) on average, and at most 0.04 eV (3%), and bound every complex a little too weakly.", "charges_and_bond_orders": "Charges, Wiberg's bond orders (both in intrinsic atomic orbitals) and frontier levels are ωB97M-V's in SMD. Atoms are numbered by their lines in that point's own structure, and angles are in degrees.", "free_energies": "A free energy adds to each method's energy the zero-point and thermal terms of a rigid rotor and harmonic oscillator, with Grimme's free-rotor entropy for soft modes, at 1 mol/L. Each state is the lowest arrangement that was found for it, with no symmetry number or entropy of conformers, so values are for one bond. Changes of conformer and of hydrogen bonds, the moves of protons away from an intermediate's centre or within the reactants' and products' complexes, and a metal's uptake of water are all taken to be fast.", "barriers_and_rates": "The barrier is the largest rise in free energy along the path, from the separate reactants, their complex, or any intermediate that is reached before that rise's top. B3LYP-D4, with estimated thermal terms, judges which minima off the path are so reached. But where such a minimum seemed deep enough to raise the barrier, and its way in lay within about 30 kJ/mol of that top, ωB97M-V at 25 °C settles it for all methods. Every method's barrier is along the path that is lowest by ωB97M-V, which needn't be its own lowest. Rates are Eyring's, with no tunnelling or recrossing. The continuum is that of pure water at 25 °C at every temperature, which is a rough stand-in for a hot or concentrated bath, and its own entropy is counted in the energy. Bringing molecules together costs a gas's entropy here, so a barrier from the separate reactants probably grows too fast with temperature, by roughly 15 kJ/mol in 100 K, and these rates give no reliable activation energy."}, "known_errors": "These calculations missed their check against measurements, in every method. On 31 measured rates of molecules in water, ωB97M-V's barriers are 13 kJ/mol (17%) off on average, which is over a hundredfold in rate. It orders 49 of 53 clearly different pairs of molecules' rates rightly, but its differences are about as far off as the measured ones are large. Against 19 etch rates of Si, Ge and their compounds, each taken as one site's barrier, it's 27 kJ/mol (30%) off, and orders only 16 of 21 clear pairs rightly, so it doesn't predict selectivities. Its 22 activation energies are 30 kJ/mol (51%) too low on average. No molecule tested an oxidation, fluoride's attack on Si, or any bond of Si or Ge but Si–O, and nothing tested HfO₂, ZrO₂, a low-k film or any III–V compound but AlN. In our own tests, three new searches in place of the one, with an earlier and less thorough way of following them up, moved 102 barriers by 4 kJ/mol (6%) on average, 13 of them by over 10, and by at most 26. Converging and vibrating the structures again in a triple-zeta basis on every atom moved 21 smaller cases' barriers by 1.2 kJ/mol (1.4%) on average, and by at most 4. The forces leave out the grid's response. Adding it, on a finer grid, moved 34 structures' free energies by 0.3 kJ/mol on average (0.4% of a typical barrier), and by at most 3.", "separate_reactants": {"about": "The zero of every level is the cluster alone at 1 mol/L, and the etchant together with its waters at 1 mol/L, each in the continuum.", "cluster": {"centre": "Ge2", "centre's_charge": 1.76, "centre's_neighbours": [{"atoms": "Ge2–O6", "group": "O(Ge), which leaves", "length_ang": 1.757, "bond_order": 0.79, "charge": -0.94, "hydrogen_bonds_accepted": 0}, {"atoms": "Ge2–O1", "group": "OH", "length_ang": 1.782, "bond_order": 0.76, "charge": -0.87, "hydrogen_bonds_accepted": 0, "angle_from_the_leaving_atom": 114}, {"atoms": "Ge2–O3", "group": "OH", "length_ang": 1.782, "bond_order": 0.76, "charge": -0.87, "hydrogen_bonds_accepted": 0, "angle_from_the_leaving_atom": 103}, {"atoms": "Ge2–O4", "group": "O(Ge)", "length_ang": 1.758, "bond_order": 0.8, "charge": -0.94, "hydrogen_bonds_accepted": 0, "angle_from_the_leaving_atom": 114}], "highest_filled_eV": -10.686, "lowest_empty_eV": 0.555}, "etchant_with_its_waters": {"molecules": "H₃PO₄ + 3 H₂O", "highest_filled_eV": -11.023, "imaginary_modes_counted_as_real_per_cm": ["14i"]}}, "mechanism": "associative: the centre takes a new group, and the bond breaks afterwards", "lowest_path_found": [{"point": "the reactants' complex", "molecules": "Ge₃H₈O₄ + H₃PO₄ + 3 H₂O", "free_energy_at_25_C_kJ_per_mol": {"ωB97M-V": 6.1, "PBE0-D3(BJ)": -2.8, "r²SCAN-D4": -3.4, "LC-ωPBE-D3(BJ)": 3.8, "ωB97M-V in C-PCM": 2.5}, "energy_without_thermal_terms_by_ωB97M-V_kJ_per_mol": -58.0, "centre": "Ge2", "centre's_charge": 1.77, "centre's_neighbours": [{"atoms": "Ge2–O6", "group": "O(Ge), which leaves", "length_ang": 1.781, "bond_order": 0.73, "charge": -0.91, "hydrogen_bonds_accepted": 1}, {"atoms": "Ge2–O1", "group": "OH", "length_ang": 1.762, "bond_order": 0.82, "charge": -0.88, "hydrogen_bonds_accepted": 0, "angle_from_the_leaving_atom": 108}, {"atoms": "Ge2–O3", "group": "OH", "length_ang": 1.774, "bond_order": 0.78, "charge": -0.86, "hydrogen_bonds_accepted": 0, "angle_from_the_leaving_atom": 113}, {"atoms": "Ge2–O4", "group": "O(Ge)", "length_ang": 1.765, "bond_order": 0.76, "charge": -0.92, "hydrogen_bonds_accepted": 1, "angle_from_the_leaving_atom": 108}], "imaginary_modes_counted_as_real_per_cm": ["8i"]}, {"point": "saddle 1", "what": "Between the two ends of its descents, Ge2–O12 forms and H24 moves from O8 to O4.", "unstable_mode_per_cm": "699i", "that_mode_mostly_changes": ["O4–H24", "O8–H24"], "free_energy_at_25_C_kJ_per_mol": {"ωB97M-V": 24.0, "PBE0-D3(BJ)": 19.4, "r²SCAN-D4": 9.2, "LC-ωPBE-D3(BJ)": 23.4, "ωB97M-V in C-PCM": 12.9}, "energy_without_thermal_terms_by_ωB97M-V_kJ_per_mol": -37.7, "note": "By ωB97M-V, with the thermal terms, it lies under a neighbouring minimum, and so is no barrier from that side.", "centre": "Ge2", "centre's_charge": 1.72, "centre's_neighbours": [{"atoms": "Ge2–O6", "group": "O(Ge), which leaves", "length_ang": 1.785, "bond_order": 0.73, "charge": -0.91, "hydrogen_bonds_accepted": 1}, {"atoms": "Ge2–O1", "group": "OH", "length_ang": 1.793, "bond_order": 0.75, "charge": -0.87, "hydrogen_bonds_accepted": 0, "angle_from_the_leaving_atom": 123}, {"atoms": "Ge2–O3", "group": "OH", "length_ang": 1.836, "bond_order": 0.64, "charge": -0.89, "hydrogen_bonds_accepted": 0, "angle_from_the_leaving_atom": 95}, {"atoms": "Ge2–O4", "group": "O(Ge)", "length_ang": 1.839, "bond_order": 0.62, "charge": -0.83, "hydrogen_bonds_accepted": 1, "angle_from_the_leaving_atom": 115}, {"atoms": "Ge2–O12", "group": "O(P)", "length_ang": 2.044, "bond_order": 0.39, "charge": -0.96, "hydrogen_bonds_accepted": 1, "angle_from_the_leaving_atom": 86}], "other_changing_bonds": [{"atoms": "O4–H24", "length_ang": 1.207, "bond_order": 0.41}, {"atoms": "O8–H24", "length_ang": 1.205, "bond_order": 0.42}]}, {"point": "intermediate 1", "what": "an adduct", "molecules": "Ge₃H₁₁PO₈ + 3 H₂O", "energy_without_thermal_terms_by_ωB97M-V_kJ_per_mol": -48.0, "note": "It's the same molecule as intermediate 2, but for its conformer and any protons away from the centre, with a like group named as the one that leaves. So no saddle need be crossed between them.", "centre": "Ge2", "centre's_charge": 1.73, "centre's_neighbours": [{"atoms": "Ge2–O6", "group": "O(Ge), which leaves", "length_ang": 1.819, "bond_order": 0.66, "charge": -0.92, "hydrogen_bonds_accepted": 1}, {"atoms": "Ge2–O1", "group": "OH", "length_ang": 1.787, "bond_order": 0.75, "charge": -0.86, "hydrogen_bonds_accepted": 0, "angle_from_the_leaving_atom": 97}, {"atoms": "Ge2–O3", "group": "OH", "length_ang": 1.786, "bond_order": 0.76, "charge": -0.86, "hydrogen_bonds_accepted": 0, "angle_from_the_leaving_atom": 96}, {"atoms": "Ge2–O4", "group": "OH(Ge)", "length_ang": 2.104, "bond_order": 0.35, "charge": -0.78, "hydrogen_bonds_accepted": 0, "angle_from_the_leaving_atom": 179}, {"atoms": "Ge2–O12", "group": "O(P)", "length_ang": 1.825, "bond_order": 0.61, "charge": -0.95, "hydrogen_bonds_accepted": 0, "angle_from_the_leaving_atom": 92}], "imaginary_modes_counted_as_real_per_cm": ["9i"]}, {"point": "intermediate 2", "what": "an adduct", "molecules": "Ge₃H₁₁PO₈ + 3 H₂O", "free_energy_at_25_C_kJ_per_mol": {"ωB97M-V": 15.8, "PBE0-D3(BJ)": 17.3, "r²SCAN-D4": 11.6, "LC-ωPBE-D3(BJ)": 17.5, "ωB97M-V in C-PCM": 19.5}, "energy_without_thermal_terms_by_ωB97M-V_kJ_per_mol": -65.1, "note": "It's the same molecule as intermediate 1, but for its conformer and any protons away from the centre, with a like group named as the one that leaves. So no saddle need be crossed between them.", "centre": "Ge2", "centre's_charge": 1.73, "centre's_neighbours": [{"atoms": "Ge2–O6", "group": "OH(Ge), which leaves", "length_ang": 1.963, "bond_order": 0.44, "charge": -0.77, "hydrogen_bonds_accepted": 0}, {"atoms": "Ge2–O1", "group": "OH", "length_ang": 1.803, "bond_order": 0.71, "charge": -0.83, "hydrogen_bonds_accepted": 1, "angle_from_the_leaving_atom": 88}, {"atoms": "Ge2–O3", "group": "OH", "length_ang": 1.786, "bond_order": 0.75, "charge": -0.86, "hydrogen_bonds_accepted": 0, "angle_from_the_leaving_atom": 86}, {"atoms": "Ge2–O4", "group": "O(Ge)", "length_ang": 1.784, "bond_order": 0.73, "charge": -0.91, "hydrogen_bonds_accepted": 1, "angle_from_the_leaving_atom": 93}, {"atoms": "Ge2–O12", "group": "O(P)", "length_ang": 1.931, "bond_order": 0.5, "charge": -0.97, "hydrogen_bonds_accepted": 0, "angle_from_the_leaving_atom": 176}]}, {"point": "saddle 2", "what": "Between the two ends of its descents, Ge2–O6 breaks.", "unstable_mode_per_cm": "72i", "that_mode_mostly_changes": ["Ge2–O6"], "free_energy_at_25_C_kJ_per_mol": {"ωB97M-V": 30.1, "PBE0-D3(BJ)": 30.1, "r²SCAN-D4": 23.9, "LC-ωPBE-D3(BJ)": 33.8, "ωB97M-V in C-PCM": 25.1}, "energy_without_thermal_terms_by_ωB97M-V_kJ_per_mol": -48.3, "centre": "Ge2", "centre's_charge": 1.76, "centre's_neighbours": [{"atoms": "Ge2–O6", "group": "OH(Ge), which leaves", "length_ang": 2.619, "bond_order": 0.12, "charge": -0.84, "hydrogen_bonds_accepted": 0}, {"atoms": "Ge2–O1", "group": "OH", "length_ang": 1.8, "bond_order": 0.71, "charge": -0.83, "hydrogen_bonds_accepted": 1, "angle_from_the_leaving_atom": 175}, {"atoms": "Ge2–O3", "group": "OH", "length_ang": 1.765, "bond_order": 0.81, "charge": -0.85, "hydrogen_bonds_accepted": 0, "angle_from_the_leaving_atom": 73}, {"atoms": "Ge2–O4", "group": "O(Ge)", "length_ang": 1.755, "bond_order": 0.79, "charge": -0.9, "hydrogen_bonds_accepted": 1, "angle_from_the_leaving_atom": 78}, {"atoms": "Ge2–O12", "group": "O(P)", "length_ang": 1.796, "bond_order": 0.65, "charge": -0.94, "hydrogen_bonds_accepted": 0, "angle_from_the_leaving_atom": 79}]}, {"point": "the products' complex", "molecules": "Ge₂H₇PO₇ + GeH₄O + 3 H₂O", "free_energy_at_25_C_kJ_per_mol": {"ωB97M-V": 11.2, "PBE0-D3(BJ)": 1.3, "r²SCAN-D4": 0.0, "LC-ωPBE-D3(BJ)": 10.6, "ωB97M-V in C-PCM": 13.4}, "energy_without_thermal_terms_by_ωB97M-V_kJ_per_mol": -62.1, "centre": "Ge2", "centre's_charge": 1.78, "centre's_neighbours": [{"atoms": "Ge2–O6", "group": "OH(Ge), which leaves", "length_ang": 3.65, "bond_order": 0, "charge": -0.81, "hydrogen_bonds_accepted": 2}, {"atoms": "Ge2–O1", "group": "OH", "length_ang": 1.755, "bond_order": 0.83, "charge": -0.87, "hydrogen_bonds_accepted": 0}, {"atoms": "Ge2–O3", "group": "OH", "length_ang": 1.772, "bond_order": 0.77, "charge": -0.86, "hydrogen_bonds_accepted": 1}, {"atoms": "Ge2–O4", "group": "O(Ge)", "length_ang": 1.739, "bond_order": 0.85, "charge": -0.93, "hydrogen_bonds_accepted": 0}, {"atoms": "Ge2–O12", "group": "O(P)", "length_ang": 1.816, "bond_order": 0.62, "charge": -0.94, "hydrogen_bonds_accepted": 0}]}], "barrier": {"at_25_C_kJ_per_mol": {"ωB97M-V": 30.1, "PBE0-D3(BJ)": 33.0, "r²SCAN-D4": 27.3, "LC-ωPBE-D3(BJ)": 33.8, "ωB97M-V in C-PCM": 25.1}, "range_over_the_methods_kJ_per_mol": 8.7, "that_range_as_percent_of_ωB97M-V's_barrier": 29, "by_ωB97M-V_it_runs": "from the separate reactants to saddle 2", "its_parts_by_ωB97M-V_kJ_per_mol": {"energy_in_a_vacuum": -162.5, "the_continuum": 114.2, "zero_point_energy": 13.6, "thermal_enthalpy": -5.6, "minus_T_times_entropy": 70.4}, "the_same_rise_by_the_structures'_B3LYP-D4_kJ_per_mol": 21.8}, "rates": [{"barrier_by_ωB97M-V_kJ_per_mol": 30.1, "log10_of_the_rate_per_second_with_1_mol_per_L_of_etchant": {"ωB97M-V": 7.5, "PBE0-D3(BJ)": 7.0, "r²SCAN-D4": 8.0, "LC-ωPBE-D3(BJ)": 6.9, "ωB97M-V in C-PCM": 8.4}, "log10_of_the_dilute_rate_constant_from_the_separate_reactants_by_ωB97M-V_L_per_mol_s": 7.5}, {"celsius": 80, "barrier_by_ωB97M-V_kJ_per_mol": 42.7, "log10_of_the_rate_per_second_with_1_mol_per_L_of_etchant": {"ωB97M-V": 6.5, "PBE0-D3(BJ)": 6.5, "r²SCAN-D4": 7.5, "LC-ωPBE-D3(BJ)": 6.0, "ωB97M-V in C-PCM": 7.3}}, {"celsius": 160, "barrier_by_ωB97M-V_kJ_per_mol": 61.0, "log10_of_the_rate_per_second_with_1_mol_per_L_of_etchant": {"ωB97M-V": 5.6, "PBE0-D3(BJ)": 5.6, "r²SCAN-D4": 6.4, "LC-ωPBE-D3(BJ)": 5.2, "ωB97M-V in C-PCM": 6.2}}], "net_reaction": {"about": "That bond's reaction with the neutral reagent, between separate molecules in the continuum with no explicit water, each at 1 mol/L but for water, which is pure. Against eight measured equilibria, ωB97M-V's net reactions are 28 kJ/mol (109%) too favourable for the four in which HF replaces a borate's OH, and 6 (47%) off on average for the rest.", "smiles": "O=P(O)(O)O + [OH][Ge]([OH])([O][GeH3])[O][GeH3] >> O=P(O)(O)[O][Ge]([OH])([OH])[O][GeH3] + [OH][GeH3]", "free_energy_at_25_C_kJ_per_mol": {"ωB97M-V": -0.1, "PBE0-D3(BJ)": -2.8, "r²SCAN-D4": -1.3, "LC-ωPBE-D3(BJ)": -1.0, "CCSD(T)": 0.3, "ωB97M-V in C-PCM": 4.4}, "energy_without_thermal_terms_by_ωB97M-V_kJ_per_mol": -5.1}, "other_saddles_or_held_points": {"about": "These are the structures' own B3LYP-D4 energies, with no thermal terms, above the reactants' complex. None is on the paths above.", "list": [{"between": ["intermediate 2", "an adduct"], "is_a_saddle": true, "energy_kJ_per_mol": 15.4, "changing_bonds_ang": ["O–H 1.51", "O–H 1.03", "O–H 1.20", "O–H 1.23"]}, {"between": ["the reactants' complex", "an adduct"], "is_a_saddle": true, "energy_kJ_per_mol": 21.7, "changing_bonds_ang": ["Ge–O 2.50"]}, {"between": ["intermediate 1", "an adduct"], "is_a_saddle": true, "energy_kJ_per_mol": 29.2, "changing_bonds_ang": ["O–H 1.21", "O–H 1.20"]}, {"between": ["the reactants' complex", "intermediate 2"], "is_a_saddle": true, "energy_kJ_per_mol": 32.2, "changing_bonds_ang": ["Ge–O 2.63", "O–H 1.48", "O–H 1.04"]}]}, "starts_in_the_search": 10127, "series": ["Ge(OH)–OGeH₃, with OH or OGeH₃ on the centre, in which what changes is the number of OGeH₃ groups on the centre", "Ge(OGeH₃)(OH)₂–OGeH₃ with each etchant"], "structures_ang": {"the separate cluster": ["O -1.786 -1.511 1.162", "Ge -1.208 -0.188 0.117", "O -2.558 0.768 -0.544", "O -0.301 -1.041 -1.124", "Ge 1.072 -0.433 -2.169", "O -0.264 1.023 0.970", "Ge 1.328 0.839 1.852", "H -2.371 -1.189 1.867", "H -3.174 0.222 -1.059", "H 2.265 -0.164 -1.240", "H 1.317 -1.597 -3.135", "H 0.587 0.843 -2.875", "H 1.743 -0.637 1.767", "H 1.042 1.293 3.290", "H 2.304 1.771 1.123"], "the reactants' complex": ["O 0.070 -0.054 -2.546", "Ge 1.614 -0.209 -1.711", "O 2.921 -0.362 -2.901", "O 1.997 1.211 -0.735", "Ge 3.508 2.255 -0.691", "O 1.522 -1.606 -0.611", "Ge 2.645 -1.909 0.827", "O -0.894 -2.431 -0.029", "P -1.783 -1.202 0.381", "O -3.104 -1.904 0.815", "O -1.180 -0.558 1.678", "O -1.922 -0.195 -0.720", "O 0.320 1.503 1.385", "O -5.018 -0.280 1.318", "O -3.936 1.626 -0.285", "H -0.696 -0.088 -1.913", "H 2.806 -1.116 -3.502", "H 3.218 3.214 0.468", "H 3.603 2.958 -2.052", "H 4.694 1.319 -0.421", "H 2.176 -0.979 1.952", "H 4.062 -1.587 0.338", "H 2.418 -3.392 1.130", "H 0.046 -2.170 -0.296", "H -3.883 -1.272 1.053", "H -0.569 0.255 1.541", "H 0.947 1.407 0.623", "H 0.885 1.602 2.167", "H -5.029 -0.004 2.248", "H -4.709 0.514 0.806", "H -3.573 2.399 0.173", "H -3.155 1.058 -0.490"], "saddle 1": ["O -0.233 -0.462 -2.515", "Ge 0.827 -0.204 -1.092", "O 2.365 -0.093 -2.090", "O 1.429 -1.644 -0.120", "Ge 3.156 -2.330 -0.156", "O 1.042 1.381 -0.299", "Ge 2.265 2.652 -0.796", "O -0.205 -2.216 1.542", "P -1.276 -1.163 1.255", "O -2.639 -1.894 1.085", "O -1.475 -0.171 2.448", "O -0.891 -0.367 0.003", "O 0.138 1.794 2.201", "O -4.572 -0.348 0.455", "O -2.899 1.422 -0.753", "H -1.147 -0.622 -2.230", "H 2.306 -0.621 -2.900", "H 3.369 -2.912 -1.555", "H 3.065 -3.401 0.938", "H 4.097 -1.178 0.199", "H 2.043 2.981 -2.278", "H 3.672 2.115 -0.504", "H 1.893 3.826 0.123", "H 0.682 -2.021 0.750", "H -3.448 -1.288 0.874", "H -0.823 0.628 2.423", "H 0.488 1.642 1.281", "H 0.910 1.732 2.784", "H -4.985 0.073 1.225", "H -4.073 0.375 -0.011", "H -2.112 0.863 -0.568", "H -2.967 1.450 -1.720"], "intermediate 1": ["O 0.768 -0.883 -1.901", "Ge 1.322 -0.237 -0.330", "O 3.028 -0.135 0.191", "O 1.483 -2.277 0.157", "Ge 1.382 -3.722 -1.016", "O 1.154 1.528 -0.740", "Ge 2.376 2.854 -0.512", "O -0.197 -2.318 2.289", "P -0.900 -1.154 1.683", "O -1.918 -1.646 0.596", "O -1.653 -0.309 2.763", "O 0.063 -0.131 0.987", "O -2.383 2.027 1.996", "O -2.740 0.035 -1.155", "O -1.386 2.291 -0.525", "H 0.634 -0.146 -2.520", "H 3.348 -1.009 0.465", "H 2.442 -3.410 -2.070", "H -0.052 -3.773 -1.548", "H 1.735 -4.916 -0.121", "H 3.589 2.551 -1.404", "H 2.755 2.922 0.977", "H 1.623 4.113 -0.970", "H 1.056 -2.480 1.029", "H -2.260 -0.954 -0.080", "H -1.975 0.619 2.456", "H -0.419 2.054 -0.619", "H -3.347 2.099 1.913", "H -2.291 0.904 -0.983", "H -3.689 0.213 -1.066", "H -1.519 3.111 -1.024", "H -2.028 2.178 1.082"], "intermediate 2": ["O -0.843 -1.552 0.672", "Ge -1.204 -0.106 -0.343", "O -2.880 0.481 -0.527", "O 0.137 0.811 -1.081", "Ge 1.267 2.069 -0.380", "O -1.153 0.967 1.301", "Ge -2.233 2.418 1.761", "O 0.691 -2.583 -2.434", "P -0.391 -1.605 -3.043", "O 0.379 -0.271 -3.436", "O -1.037 -2.235 -4.217", "O -1.384 -1.211 -1.916", "O 2.609 -1.589 -0.980", "O 1.696 -1.569 1.614", "O 0.631 0.473 3.111", "H -0.897 -2.347 0.116", "H -3.258 0.165 -1.363", "H 0.429 3.280 0.047", "H 2.024 1.423 0.784", "H 2.178 2.373 -1.577", "H -2.306 3.279 0.501", "H -1.443 3.056 2.908", "H -3.573 1.820 2.195", "H 0.224 0.100 3.909", "H 0.426 0.320 -2.625", "H -0.457 0.744 2.011", "H 1.406 -2.165 -1.845", "H 2.354 -1.547 -0.025", "H 0.757 -1.667 1.312", "H 1.913 -2.395 2.074", "H 1.151 -0.267 2.714", "H 2.787 -0.671 -1.237"], "saddle 2": ["O 2.230 0.859 -1.468", "Ge 0.497 0.868 -0.981", "O -0.189 2.050 -2.098", "O 0.561 1.136 0.752", "Ge 2.056 1.576 1.734", "O -2.042 1.099 -0.385", "Ge -2.514 2.334 0.879", "O 0.742 -2.217 0.507", "P 0.103 -2.261 -0.926", "O 1.199 -2.904 -1.834", "O -1.183 -3.000 -1.016", "O -0.104 -0.772 -1.395", "O 3.396 -1.582 -1.808", "O -2.917 -1.397 0.417", "O -0.756 -0.887 2.116", "H 2.377 1.327 -2.307", "H -1.151 2.076 -1.948", "H 1.468 1.756 3.137", "H 3.028 0.394 1.634", "H 2.624 2.872 1.142", "H -2.190 1.768 2.268", "H -4.021 2.599 0.713", "H -1.669 3.561 0.522", "H 0.160 -1.748 1.214", "H 2.106 -2.419 -1.830", "H -2.414 0.211 -0.170", "H 3.047 -0.670 -1.638", "H 3.934 -1.802 -1.032", "H -2.458 -2.078 -0.131", "H -3.841 -1.676 0.497", "H -1.633 -1.039 1.698", "H -0.447 -0.033 1.738"], "the products' complex": ["O -1.462 -1.581 -0.659", "Ge 0.275 -1.580 -0.412", "O 0.794 -1.857 1.260", "O 1.008 -2.764 -1.454", "Ge 2.773 -2.936 -1.931", "O -2.390 0.909 -0.244", "Ge -3.926 1.071 0.744", "O 2.517 1.578 0.276", "P 1.046 1.427 -0.223", "O 0.946 2.496 -1.357", "O 0.009 1.591 0.844", "O 0.935 0.029 -0.934", "O -0.630 -0.200 2.803", "O 3.188 -0.468 1.688", "O -1.477 2.522 -2.272", "H -1.859 -0.674 -0.515", "H 0.222 -1.345 1.903", "H 2.994 -1.986 -3.117", "H 3.615 -2.557 -0.705", "H 2.888 -4.414 -2.316", "H -5.015 0.555 -0.203", "H -3.756 0.192 1.994", "H -4.091 2.557 1.097", "H 2.829 0.801 0.871", "H 0.007 2.552 -1.767", "H -1.593 1.206 0.261", "H -0.429 0.517 2.155", "H -1.589 -0.334 2.735", "H 2.388 -1.041 1.605", "H 3.265 -0.269 2.635", "H -1.541 2.077 -3.131", "H -1.941 1.927 -1.630"]}, "run_times": ["search by a learned potential (OrbMol-v2) plus a model of solvation (32 atoms): 1,108 s on 32 vCPUs (Intel Xeon).", "convergence of saddles, with the descents to their ends, by B3LYP-D4 in C-PCM water, in PySCF, 5 runs (32 atoms): 1,247 to 2,335 s each on 16 vCPUs (AMD EPYC).", "relaxation of the lowest candidates by B3LYP-D4 in C-PCM water, in PySCF, 5 runs (32 atoms): 155 to 1,966 s each on 16 vCPUs (AMD EPYC, Intel Xeon).", "vibrations by B3LYP-D4 in C-PCM water, in PySCF, 6 runs (32 atoms): 1,475 to 2,116 s each on 32 vCPUs (AMD EPYC, Intel Xeon).", "search by a learned potential (OrbMol-v2) plus a model of solvation, 3 runs (15 to 17 atoms): 171 to 428 s each on 16 vCPUs (AMD EPYC, Intel Xeon).", "relaxation of the lowest candidates by B3LYP-D4 in C-PCM water, in PySCF, 2 runs (15 to 17 atoms): 346 to 359 s each on 8 vCPUs (AMD EPYC, Intel Xeon).", "vibrations by B3LYP-D4 in C-PCM water, in PySCF, 3 runs (15 to 17 atoms): 183 to 331 s each on 16 vCPUs (AMD EPYC).", "relaxation of the lowest candidates by B3LYP-D4 in C-PCM water, in PySCF, 3 runs (6 to 17 atoms): 22 to 276 s each on 4 vCPUs (AMD EPYC).", "search by a learned potential (OrbMol-v2) plus a model of solvation, 2 runs (6 to 8 atoms): 14 to 161 s each on 4 vCPUs (AMD EPYC).", "vibrations by B3LYP-D4 in C-PCM water, in PySCF, 2 runs (6 to 8 atoms): 29 to 79 s each on 4 vCPUs (AMD EPYC).", "def2-TZVPD single points in PySCF, in four functionals in SMD water, and in ωB97M-V also in C-PCM and a vacuum, 6 runs (32 atoms): 1,377 to 1,790 s each on 8 vCPUs (AMD EPYC, Intel Xeon).", "def2-TZVPD single points in PySCF, in four functionals in SMD water, and in ωB97M-V also in C-PCM and a vacuum, 5 runs (6 to 17 atoms): 35 to 561 s each on 4 vCPUs (AMD EPYC)."]}